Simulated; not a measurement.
{"property": "core-level binding energies and their shifts (XPS)", "surface": "aminated monoclinic HfO₂(001), with 3.8 bridging NH₂ and 3.8 bridging OH per nm²", "species": "MoF6 (molybdenum hexafluoride), after a reaction on the surface. It is split into F5Mo (bonded to the surface's O) and F (bonded to the surface's Hf). Within the adsorbate 1 Mo–F bond opened. Within the slab 1 Hf–O and 1 O–H bonds opened and 1 O–H bond formed.", "structure_from": "r²SCAN+rVV10 in our DFT code relaxed it, after a search with a learned potential. That search was for the whole adsorbate and met this product on the way, so other products may lie lower, and the barrier to it wasn't calculated. In that functional it lies at -2.68 eV from the clean slab and the free adsorbate.", "series": ["Core levels of the products of the adsorption of compounds of Mo on aminated monoclinic HfO₂(001), with 3.8 bridging NH₂ and 3.8 bridging OH per nm², changing the ligands", "Core levels of the products of the adsorption of the compounds MF6 on aminated monoclinic HfO₂(001), with 3.8 bridging NH₂ and 3.8 bridging OH per nm², changing the central atom M", "Core levels of the products of the adsorption of MoF6 on monoclinic HfO₂(001), changing how the surface is ended"], "slab": "The slab was cut from the bulk crystal, with 4 trilayers, of which the lowest is held. NH₃ was split on it, at places that were sought with the learned potential PET-MAD and ranked in r²SCAN+rVV10. Its back has the same ending, which is held too. Here its cell has 24 H, 8 N, 64 O, 32 Hf, Mo and 6 F in all, on 1.06 nm², which makes 0.95 of the added species per nm². The clean face is metastable, as a rearranged form of a slab of 128 atoms lies about 0.5 eV lower in r²SCAN+rVV10.", "definition": "A binding energy is the energy that takes one electron out of that atom's core shell, with the other electrons relaxed and the nuclei held, as in the main line of an X-ray photoelectron spectrum (XPS). It counts from the clean face's vacuum level, with the substrate's own lines held where they are on the clean face, as spectra are aligned in practice. A measured spectrum counts from the sample's Fermi level, and so lies several eV lower, so it's the distances between the lines here, the substrate's included, that compare with one. A shift is this line less the other, so that a positive one is a higher binding energy. Its initial-state part is the change in the depth of the shell's Kohn–Sham level without a hole, and its final-state part is the rest, which is negative where the hole is better screened. Satellites, multiplets and vibrations are left out.", "method": "Plane-wave PAW DFT in VASP 6.6.1, in r²SCAN, HSE06 and PBEsol, all on that one structure, with a cutoff of 450 eV, real-space projectors, Gaussian smearing of 0.05 eV, the Γ point, and the Coulomb kernel cut off across the vacuum. The PAW files are H, N_GW, O, Hf_sv_GW, Mo_sv and F. Each energy is the difference of two self-consistent total energies, with and without the hole (ΔSCF). The hole is spherical and has no spin, and the rest of the core is frozen. The runs have no spin. The electron leaves the slab. Our own classical correction turns the thin slab, with a hole in every cell, into a thick solid with one hole. It treats the hole as a charge in a layered dielectric (after Komsa and Pasquarello, Phys. Rev. Lett. 110, 095505, 2013), whose permittivity is the slab's own answer to a field in r²SCAN. With a hole the bands' fillings are held, with few or no empty bands, so VASP's warnings of too few bands and of their order are expected. The energy is minimised until a step gains under 3 meV, or for at most 16 steps (twice, if those still gain over 30), in PBEsol from the ground state's orbitals, and then in each other functional from the last one's. That aims at the state which grows out of the ground state, though where the hole pulls an empty level down, electrons can drift into it. Charges are Bader's, from critic2, and count the hole's own. They're only a rough guide to a shift, since a hole makes its atom's basin swell, and the border between two atoms of one element moves easily. So a species' gain of Bader electrons overstates what the hole draws from the slab, most of all where its atom is bonded to the surface. A bond here is a distance within about 0.4 Å of the sum of two covalent radii.", "scale": "", "known_errors": "Our lab check was on OH, water and small molecules on oxides, half of them on TiO₂. r²SCAN missed 14 measured shifts between two lines of one element in one sample by 0.30 eV on average, or 11% of their mean size (HSE06 by 0.31 eV and PBEsol by 0.29 eV), and by 1.1 at most, and had the right sign in 14 of the 14 of 0.2 eV or more. It missed 4 distances between lines of unlike elements by 0.34 eV on average, or 0.16% (HSE06 by 0.26 eV and PBEsol by 0.53 eV), and by 0.5 at most. That met our own marks. It had no case like this one, with such a species on this sort of substrate, so these values' errors may be larger. A transition metal's own line in a compound is less sure: r²SCAN missed 6 measured shifts of Ti, Cr, Fe and Co between gases by 0.45 eV on average, or 18% (HSE06 by 0.30 eV). The scale of Mo and Hf is set in a metallic crystal, and carries over to other materials less well. On such scales r²SCAN's binding energies of gases were off from measurements by -0.1 to +0.1 eV for Sn, -1.2 to -0.3 eV for Ti, -1.1 to -0.3 eV for Cr, +0.3 to +0.4 eV for Fe and +0.2 to +0.9 eV for Co (at most 0.3%), and no other element was tested. A distance between such a line and another element's has that error too, and shifts between like compounds should be surer. On the molecules by which we chose the PAW files, r²SCAN's shifts differed on average from those of all-electron PySCF, whose whole core relaxes, by 0.17 eV for Mo (3%; 4 molecules; 0.04 eV in the final-state part alone), 0.03 eV for F (3%; 8 molecules; 0.01 eV in the final-state part alone), 0.04 eV for Hf (2%; 3 molecules; 0.25 eV in the final-state part alone) and 0.03 eV for O (2%; 8 molecules; 0.05 eV in the final-state part alone). In tests on a few insulators and semiconductors, a line moved by 0.03 eV on average and 0.16 at most with the holes twice as far apart, at the same coverage (21 holes, in PBEsol); by 0.03 eV on average and 0.10 at most with a thicker slab (9 holes, in PBEsol); by 0.01 eV on average and 0.08 at most with a finer k-mesh (15 holes, in PBEsol); by 0.03 eV on average and 0.13 at most with a cutoff of 600 eV and exact projectors (9 holes, in r²SCAN). Between our thin slabs of one compound, the distance of the substrate's own lines from each other varies by up to about 0.4 eV (0.7 in SrTiO₃). No shift of a surface species from a free molecule was checked against measurements, and such a one also has the error of the face's vacuum level. The lines are for this coverage, and include the field of the species in the other cells. In three PBEsol tests outside metals, a quarter of the coverage moved a line by 0.14 to 0.37 eV, or 14 to 27% of the species' change to the vacuum level. A line also depends on its structure: bonds 0.02 Å shorter moved one molecule's Hf 4f by 0.22 eV.", "substrate": {"about": "Its own lines are of a hole on one atom near the clean slab's middle, which is only 5 Å under its outermost atoms, moved by their initial-state shifts to the mean of that element's atoms there.", "binding_energy_eV": {"Hf 4f7/2": {"r²SCAN": 20.8, "HSE06": 20.77, "PBEsol": 20.41}, "O 1s": {"r²SCAN": 534.71, "HSE06": 534.7, "PBEsol": 534.81}}, "standard_deviation_of_those_atoms'_levels_in_r²SCAN_eV": {"Hf": 0.02, "O": 0.16}, "electronic_permittivity_in_the_slab's_middle_in_r²SCAN": 4.3, "change_of_the_vacuum_level_from_the_clean_face's_in_r²SCAN_eV": 1.64}, "lines": [{"line": "Mo 3d5/2", "atom": "Mo1", "which_is": "Mo in F5Mo, bonded to 5 F, and to O of the surface", "atoms_like_it_with_itself": 1, "bond_lengths_ang": {"F": [1.84, 1.85, 1.87, 1.88, 1.93], "surface O": [1.74]}, "height_over_the_clean_face's_outermost_heavy_atom_ang": 2.4, "rerun": "So r²SCAN and HSE06 were run again from r²SCAN's own ground state, which stops sooner, with less of that transfer, and those are the values here. Where a transfer is real, the first value may be the better one. PBEsol's correction for the images takes the new dipole too. At first r²SCAN gave 238.09 eV.", "doubt": "Its energy was slow to settle, probably as electrons drifted into a level that the hole pulls down. So every functional's value may include some or all of that transfer, and a measured line may be split, or lie higher. The functionals differ by over 1 eV, which is far more than usual.", "binding_energy_eV": {"r²SCAN": 238.55, "HSE06": 239.65, "PBEsol": 237.85}, "shifts": [{"from": "free MoF6's Mo bonded to 6 F", "eV": {"r²SCAN": -5.12, "HSE06": -5.17, "PBEsol": -5.06}, "initial-state_part_in_r²SCAN_eV": -2.93, "final-state_part_in_r²SCAN_eV": -2.19}], "in_r²SCAN": {"bader_charge_without_and_with_the_hole_e": [3.09, 2.78], "species'_gain_of_bader_electrons_with_the_hole": 0.7, "correction_for_the_hole's_images_already_included_eV": 3.4}}, {"line": "F 1s", "atom": "F2", "which_is": "F, bonded to 2 Hf of the surface", "atoms_like_it_with_itself": 1, "bond_lengths_ang": {"surface Hf": [2.1, 2.15]}, "height_over_the_clean_face's_outermost_heavy_atom_ang": -1.0, "binding_energy_eV": {"r²SCAN": 689.51, "HSE06": 689.43, "PBEsol": 689.42}, "shifts": [{"from": "free MoF6's F bonded to Mo", "eV": {"r²SCAN": -3.63, "HSE06": -3.78, "PBEsol": -3.68}, "initial-state_part_in_r²SCAN_eV": -2.67, "final-state_part_in_r²SCAN_eV": -0.96}], "in_r²SCAN": {"bader_charge_without_and_with_the_hole_e": [-0.78, -0.02], "species'_gain_of_bader_electrons_with_the_hole": 0.1, "correction_for_the_hole's_images_already_included_eV": 3.13}}, {"line": "F 1s", "atom": "F3", "which_is": "F in F5Mo, bonded to Mo", "atoms_like_it_with_itself": 1, "bond_lengths_ang": {"Mo": [1.87]}, "height_over_the_clean_face's_outermost_heavy_atom_ang": 4.1, "doubt": "Its energy was slow to settle, probably as electrons drifted into a level that the hole pulls down. So every functional's value may include some or all of that transfer, and a measured line may be split, or lie higher. ", "binding_energy_eV": {"r²SCAN": 688.62, "HSE06": 688.72, "PBEsol": 688.6}, "shifts": [{"from": "free MoF6's F bonded to Mo", "eV": {"r²SCAN": -4.52, "HSE06": -4.49, "PBEsol": -4.49}, "initial-state_part_in_r²SCAN_eV": -3.23, "final-state_part_in_r²SCAN_eV": -1.29}], "in_r²SCAN": {"bader_charge_without_and_with_the_hole_e": [-0.6, 0.05], "species'_gain_of_bader_electrons_with_the_hole": 0.39, "correction_for_the_hole's_images_already_included_eV": 3.76}}, {"line": "F 1s", "atom": "F4", "which_is": "F in F5Mo, bonded to Mo", "atoms_like_it_with_itself": 4, "bond_lengths_ang": {"Mo": [1.88]}, "height_over_the_clean_face's_outermost_heavy_atom_ang": 1.8, "binding_energy_eV": {"r²SCAN": 689.4, "HSE06": 689.45, "PBEsol": 689.34}, "shifts": [{"from": "free MoF6's F bonded to Mo", "eV": {"r²SCAN": -3.75, "HSE06": -3.76, "PBEsol": -3.76}, "initial-state_part_in_r²SCAN_eV": -2.53, "final-state_part_in_r²SCAN_eV": -1.22}], "in_r²SCAN": {"bader_charge_without_and_with_the_hole_e": [-0.63, 0.03], "species'_gain_of_bader_electrons_with_the_hole": 0.23, "range_of_the_like_atoms'_initial-state_shifts_from_this_one_eV": [-0.01, 0.4], "correction_for_the_hole's_images_already_included_eV": 3.53}}, {"line": "Hf 4f7/2", "atom": "Hf5", "which_is": "surface Hf bonded to 5 O and N, and to F of the species", "atoms_like_it_with_itself": 2, "bond_lengths_ang": {"O": [1.98, 2.08, 2.13, 2.2, 2.25], "N": [2.21], "species F": [2.15]}, "height_over_the_clean_face's_outermost_heavy_atom_ang": -1.2, "binding_energy_eV": {"r²SCAN": 20.66, "HSE06": 20.65, "PBEsol": 20.27}, "shifts": [{"from": "the substrate's own line", "eV": {"r²SCAN": -0.14, "HSE06": -0.12, "PBEsol": -0.14}, "initial-state_part_in_r²SCAN_eV": -0.28, "final-state_part_in_r²SCAN_eV": 0.14}], "in_r²SCAN": {"bader_charge_without_and_with_the_hole_e": [2.63, 2.79], "range_of_the_like_atoms'_initial-state_shifts_from_this_one_eV": [0.0, 0.2], "correction_for_the_hole's_images_already_included_eV": 3.13}}, {"line": "O 1s", "atom": "O6", "which_is": "surface O bonded to Hf, and to Mo of the species", "atoms_like_it_with_itself": 1, "bond_lengths_ang": {"Hf": [2.2], "species Mo": [1.74]}, "height_over_the_clean_face's_outermost_heavy_atom_ang": 0.7, "doubt": "Its energy was slow to settle, probably as electrons drifted into a level that the hole pulls down. So every functional's value may include some or all of that transfer, and a measured line may be split, or lie higher. ", "binding_energy_eV": {"r²SCAN": 535.85, "HSE06": 536.05, "PBEsol": 535.86}, "shifts": [{"from": "the substrate's own line", "eV": {"r²SCAN": 1.14, "HSE06": 1.35, "PBEsol": 1.05}, "initial-state_part_in_r²SCAN_eV": 1.19, "final-state_part_in_r²SCAN_eV": -0.05}], "in_r²SCAN": {"bader_charge_without_and_with_the_hole_e": [-0.94, -0.64], "correction_for_the_hole's_images_already_included_eV": 3.51}}, {"line": "O 1s", "atom": "O7", "which_is": "surface O bonded to H and 2 Hf", "atoms_like_it_with_itself": 1, "bond_lengths_ang": {"H": [0.98], "Hf": [2.06, 2.12]}, "hydrogen_bonds": ["donated to F, 1.68 Å from the H"], "height_over_the_clean_face's_outermost_heavy_atom_ang": -0.4, "binding_energy_eV": {"r²SCAN": 536.18, "HSE06": 536.19, "PBEsol": 536.16}, "shifts": [{"from": "the substrate's own line", "eV": {"r²SCAN": 1.47, "HSE06": 1.49, "PBEsol": 1.35}, "initial-state_part_in_r²SCAN_eV": 0.55, "final-state_part_in_r²SCAN_eV": 0.92}], "in_r²SCAN": {"bader_charge_without_and_with_the_hole_e": [-1.33, null], "correction_for_the_hole's_images_already_included_eV": 3.19}}], "agreement_of_the_functionals": {"shifts_whose_sign_they_agree_on": 7, "shifts_whose_sign_they_disagree_on": 0, "their_mean_span": "0.11 eV, or 4% of the shifts' mean size"}, "clean_face's_top_atoms'_binding_energies_in_r²SCAN_eV": ["Hf bonded to 5 O and N, 1.3 Å deep: 20.60", "O bonded to H and 2 Hf, 0.9 Å deep: 535.74", "Hf bonded to 6 O and N, 1.6 Å deep: 20.81", "O bonded to 2 Hf, 0.4 Å deep: 534.07", "O bonded to 3 Hf, 1.8 Å deep: 534.58", "O bonded to 4 Hf, 2.9 Å deep: 535.05"], "structure": {"about": "In Å, with z along the outward normal. The atoms with lines are numbered, and the rest of the species and the slab's nearest atoms follow.", "cell_ang": [[10.179, 0.0, 0.0], [0.0, 10.368, 0.0], [0.0, 0.0, 26.0]], "atoms": ["Mo1 0.00 0.00 0.00", "F2 0.57 -2.19 -3.40", "F3 0.64 0.39 1.72", "F4 0.73 1.65 -0.54", "Hf5 -1.24 -1.03 -3.59", "O6 -0.44 -0.40 -1.64", "O7 2.45 -0.05 -2.77", "F -0.54 -1.64 0.66", "F 1.77 -0.71 -0.30", "F -1.59 0.83 0.41", "H 2.23 -0.19 -1.83", "O -2.84 -0.13 -2.86", "Hf 3.88 -1.16 -3.75", "O 0.00 0.51 -4.24", "Hf 1.80 -3.78 -4.00", "Hf 1.75 1.52 -4.01", "O -1.78 -2.53 -5.00", "H 2.39 -2.31 -1.65", "N -2.04 -2.69 -2.36", "O -2.27 -0.01 -5.32", "H 2.56 2.79 -1.59", "H 3.77 1.85 -2.11", "H -1.29 1.80 -2.15", "O 2.78 -0.04 -5.29", "N 2.99 -2.63 -2.40", "H -1.37 -3.37 -2.02", "N 3.07 2.52 -2.42", "O 1.01 -3.02 -5.93", "H 6.32 -1.30 -3.00", "O -0.01 -4.71 -4.23", "H -2.55 -2.37 -1.54", "H -2.48 2.72 -1.58", "O 5.02 0.51 -4.21", "O 0.63 3.16 -3.29"]}, "run_times": ["the ground state of a slab in VASP, in PBEsol and then r²SCAN and then HSE06, with its answer to a field (135 atoms): 2,855 s on 16 vCPUs (AMD EPYC).", "a core hole of a slab in VASP, in PBEsol and then r²SCAN and then HSE06, 7 runs (135 atoms): 1,504 to 1,894 s each on 16 vCPUs (AMD EPYC, Intel Xeon).", "a core hole of a slab in VASP, in r²SCAN and then HSE06 (135 atoms): 1,669 s on 16 vCPUs (Intel Xeon)."]}